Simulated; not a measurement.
{"formula": "CuMnGaSe3", "space_group": "Cm", "property": "band gap and magnetic moments under pressure", "method": {"name": "r²SCAN, from cells of slightly less and more volume with the shape and atoms relaxed, at 0 K", "program": "dft", "known_error": "In our tests of r²SCAN on nine mostly stiff crystals without moments, the gap's dE/d ln V was on average 1.0 eV from the measured one and its dE/dP 7 meV per GPa, though a soft crystal's error per GPa can be many times that, and those tests say nothing of a magnet's slopes."}, "notes": ["The remaining notes are on the crystal's structure and ground state.", "r²SCAN can choose the wrong magnetic order, or give one to a crystal that really has none."], "caution": "The crystal's structure or ground state is in some doubt; see the notes after the results.", "values": {"gap_slope_with_pressure_meV_per_GPa": 64.1, "gap_slope_with_log_volume_eV": -4.0, "least_direct_gap_slope_with_log_volume_eV": -4.0, "log_moment_slope_with_log_volume": 0.16, "hydrostatic_bulk_modulus_GPa": 62.4}, "structure": {"cell": {"a": 13.312, "b": 3.984, "c": 5.724, "beta": 115.42}, "sites": [["Cu", "2a", 0, 0, 0], ["Mn", "2a", 0.3331, 0, 0.3249], ["Ga", "2a", 0.6611, 0, 0.6381], ["Se", "2a", 0.1585, 0, 0.8938], ["Se", "2a", 0.5013, 0, 0.2332], ["Se", "2a", 0.8334, 0, 0.5933]], "relaxed_in": "r²SCAN", "starting_structure": "a calculated one, made by putting other elements into a structure from the Materials Project or the Crystallography Open Database and relaxing it with the learned potential PET-OMat"}, "ground_state": {"method": "r²SCAN", "program": "dft", "energy_above_hull_meV_per_atom": 22, "band_gap_eV": 0.71, "magnetic_order": "antiferromagnetic"}, "notes_on_the_results": {"notes": ["With 2% less and more volume (steps of 0.02 in ln V), and the shape and atoms relaxed, in the same magnetic order, the pressure changes by +1.30 and −1.19 GPa, which is a bulk modulus of 62.4 GPa. Each 1% of volume changes a by 0.32%, b by 0.38% and c by 0.29%, and the angles too.", "The r²SCAN gap changes by +81 meV when squeezed and by −79 meV when stretched, so dE/d ln V is −4.00 eV and dE/dP is 64.1 meV per GPa.", "The least direct gap changes by +81 meV when squeezed and by −79 meV when stretched, so its dE/d ln V is −4.00 eV and its dE/dP is 64.2 meV per GPa.", "The integral of the spin density's size, which is 0.80 μB per atom, changes by −0.33% when squeezed and by +0.31% when stretched, so d ln m/d ln V is 0.16.", "The remaining notes are on the crystal's structure and ground state.", "Without a U, the gap in r²SCAN of a compound with moments on an open d shell can be several times too narrow."]}, "run_times": {"this_property": ["r²SCAN relaxation in a fixed cell, 9 runs (12 atoms, 160 k-points, spin-polarised): from 46 s (1 step) to 93 s (4 steps) on 16 vCPUs (AMD EPYC), summing to 10 min.", "r²SCAN single point with band energies, 3 runs (12 atoms, 160 k-points, spin-polarised): from 38 s to 50 s (both of those: bands at 69 k-points) on 16 vCPUs (AMD EPYC), summing to 2.2 min.", "Together these used 3.3 vCPU-hours."]}}